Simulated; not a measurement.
{"formula": "Rb2OsI2Br4", "space_group": "Fmmm", "property": "effective masses", "method": {"name": "r²SCAN+rVV10 without spin–orbit coupling or phonons, as the bare bands' conductivity masses, averaged over each edge's carriers at 300 K", "program": "The DFT code and BoltzTraP2 26.3.1", "known_error": "We have no test on magnets, whose masses depend strongly on the functional."}, "notes": ["A carrier's mass is the harmonic mean over directions.", "The distance to the next band is the least at one k-point, among the states within 0.1 eV of the edge.", "Spin–orbit coupling on its heavy atoms can change the masses markedly.", "The moments are held in their order, which a real crystal may have lost at 300 K. Another order, even of nearly the same energy, can halve or double a heavy mass.", "Values are capped at 50 mₑ. A heavier mass is only rough, and the interpolation's noise can make it far too light.", "The remaining notes are on the crystal's structure and ground state.", "Without a U, the gap in r²SCAN+rVV10 of a compound with moments on an open d shell can be several times too narrow.", "The magnetic orders were compared without spin–orbit coupling, which is strong on Os, and can change which is lowest.", "r²SCAN+rVV10 can choose the wrong magnetic order, or give one to a crystal that really has none."], "caution": "Some of these results are doubtful; see the notes after them.", "structure": {"cell": {"a": 10.156, "b": 10.909, "c": 10.98}, "sites": [["Rb", "8f", 0.25, 0.25, 0.25], ["Os", "4a", 0, 0, 0], ["I", "8h", 0, 0.2476, 0], ["Br", "8g", 0.2426, 0, 0], ["Br", "8i", 0, 0, 0.2296]], "relaxed_in": "r²SCAN+rVV10", "starting_structure": "a calculated one from the Alexandria database"}, "values": {"electron_mass_mₑ": 2.6, "electron_masses_by_direction_mₑ": {"along a": 1.6, "along b": 1.9, "along c": "over 50"}, "electron_density_of_states_mass_mₑ": 4.6, "effective_density_of_conduction_states_at_300_K_per_cm3": 2.5e+20, "distance_to_the_next_conduction_band_of_its_spin_eV": 0.03, "hole_mass_mₑ": 1.9, "hole_masses_by_direction_mₑ": {"along c": 1.2, "along b": 1.4, "along a": "over 50"}, "hole_density_of_states_mass_mₑ": 3.0, "effective_density_of_valence_states_at_300_K_per_cm3": 1.3e+20, "distance_to_the_next_valence_band_of_its_spin_eV": 0.4}, "ground_state": {"method": "r²SCAN+rVV10", "program": "dft", "energy_above_hull_meV_per_atom": 30, "magnetic_order": "antiferromagnetic"}, "notes_on_the_results": {"notes": ["Electrons: 1.59 mₑ along a, 1.86 along b and 140 along c, with a harmonic mean of 2.56. Their density-of-states mass, with all bands and valleys, is 4.60 mₑ. At the edge's own wavevector, the next band of its spin lies 0.14 eV higher. Among the states within 0.1 eV of the edge, that vertical distance falls to about 0.03 eV.", "Holes: 1.20 mₑ along c, 1.39 along b and 2900 along a, with a harmonic mean of 1.93. Their density-of-states mass, with all bands and valleys, is 2.96 mₑ. At the edge's own wavevector, the next band of its spin lies 0.41 eV lower. Among the states within 0.1 eV of the edge, that vertical distance falls to about 0.40 eV.", "The gap of these bands, 0.24 eV, is well under HSE06's, 1.27, so their edges may be other states than the real ones, or have other shapes.", "The magnetic cell is twice as large as the crystal's primitive cell. That folds the bands, so the next band can be the same one, brought from another wavevector.", "The remaining notes are on the crystal's structure and ground state.", "The crystal's relaxation began in space group I4/mmm with 9 atoms in the primitive cell, and didn't keep that symmetry.", "Against the structure on which the magnetic orders were first compared, the lowest one's relaxation strains the crystal by up to 4.6% and shifts atoms by up to 0.09 Å.", "By the formula's charges, its Os has four 5d electrons, and in an octahedron spin–orbit coupling usually leaves such an ion with no moment (J = 0). So the real crystal may well have no moments on Os, and no order of them. In our tests K₂OsBr₆ and Ba₂YIrO₆ kept their moments even with the coupling, though both are really non-magnetic (Warzanowski et al., doi:10.1103/PhysRevB.108.125120, 2023; and Hammerath et al., arXiv:1707.06027, 2017)."]}, "run_times": {"this_property": ["r²SCAN+rVV10 single point with band energies, 5 runs (18 atoms, 64 k-points, spin-polarised): from 34 s (bands at 26 k-points) to 1.9 min (bands at 320 k-points) on 16 vCPUs (Intel Xeon), summing to 7.2 min.", "BoltzTraP2, band interpolation and Boltzmann transport (18 atoms, 8 bands, 370 irreducible k-points): 2 s on 4 vCPUs (AMD EPYC).", "Together these used 1.9 vCPU-hours."]}}